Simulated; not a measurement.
{"material": "amorphous SiO₂/largely crystalline HfO₂ with an oxide layer of 75% Nd and 25% Dy", "family": "dipole layers between amorphous silica and largely crystalline hafnia", "design": {"dopant": "Dy", "codopant": "Nd", "share": 75}, "added_cations_1e14_per_cm2": {"Dy": 1.81, "Nd": 5.44}, "method": "Learned potentials made this structure. NEP89 quenched the two films, and PET-MAD relaxed them, and then, with every mass set to 25 u, melted the middle of the stack at 5000 K, held it at 3200 K for 4.5 ps, cooled it to 1400 K in 9 ps and then to 100 K, and relaxed it. r²SCAN in our DFT code at 500 eV (PAW, Γ point, dipole correction) then relaxed it for up to 12 steps, towards 0.12 eV/Å. Atoms tagged 0 stayed where the potentials put them, and those tagged 2 moved as one body. The undoped stacks' and crystalline oxides' values were calculated beforehand in our DFT code, with the same PAW files. A threshold shift is the vacuum step of a blank, which is the same stack with a layer of HfO₂, less this stack's. The learned potential is poor for open 4f shells, so it melted Y in place of Dy, and only the DFT relaxation tells the two apart. There Dy is trivalent, with its 4f electrons held in the core, so their levels are left out of the gap. The learned potential is poor for open 4f shells, so it melted La in place of Nd, and only the DFT relaxation tells the two apart. There Nd is trivalent, with its 4f electrons held in the core, so their levels are left out of the gap.", "check_against_measurements": "This method missed its check: for six elements, differences between mean shifts were 0.32 V off, where 0.25 was allowed and predicting no change gives 0.44. That supports a large change's direction, and not its size. The other quantities are unchecked. Measured with Dy alone, in other stacks: about −0.25 V from a 1 nm cap, of which an unknown share reached the interface (Van Elshocht et al., Journal of Vacuum Science and Technology B 27, 209, 2009). No measured shift was compared for Nd.", "limits": "There is no silicon channel, gate metal or fixed charge, and the layer was put at the interface by hand. The potentials have no explicit long-range electrostatics. PET-MAD's energies favour large dipoles more than r²SCAN's do, so it probably exaggerates differences between layers. The slab's free faces can set its gap. The melt's height is fixed by an assumed volume for each oxide, which the added thickness mostly repeats.", "note": "This is one small glass. Its step scatters from glass to glass by 0.6 to 1.2 V, depending on the layer, so only the mean of many is a prediction. A state's shares are as our DFT code divides it among the atoms, and another division would give other shares.", "caution": "Some of these results are doubtful; see the notes after them.", "zero_of_the_shifts": "The blank only adds HfO₂ to HfO₂, which should shift nothing, yet its vacuum step lies 0.26 ± 0.05 V from that of the stack with no layer, for an unknown cause. So the zero of these shifts is unsure by about that much, and those from the blank were mostly more negative than the measured ones.", "threshold_shift_of_all_cells_V": {"mean": -0.584, "standard_error": 0.072, "cells": 128, "mean_from_the_stack_with_no_layer": -0.319}, "r2SCAN": {"vacuum_step_hafnia_less_silica_eV": -1.165, "slab_gap_eV": 3.445, "highest_filled_state_shares": {"O": 0.94, "Si": 0.02, "Hf": 0.0, "Nd": 0.03, "Dy": 0.0}, "lowest_empty_state_shares": {"O": 0.39, "Si": 0.0, "Hf": 0.61, "Nd": 0.0, "Dy": 0.0}, "threshold_shift_V": -0.479, "largest_force_left_eV_per_angstrom": 0.116, "dopants": {"Dy": {"effective_coordination_number": 5.12, "oxygen_bond_angstrom": 2.259, "share_of_its_oxygens_on_Si": 0.36, "share_of_its_oxygens_on_Hf": 0.36}, "Nd": {"effective_coordination_number": 4.93, "oxygen_bond_angstrom": 2.385, "share_of_its_oxygens_on_Si": 0.43, "share_of_its_oxygens_on_Hf": 0.48}}, "Si_O_Si_bridges": 40, "oxygens_on_one_Si": 15, "O_O_bonds": 0}, "structure_from_the_learned_potentials": {"cell_angstrom": [10.5, 10.5, 29.0], "elements": "O Si Si O O Si Si O O Si O O Si O O O O O Si O O O O O O O O O Si O O Si O O O Si Si O O O Si O O O Si O O Si O O Si Si Si O Si O O O O Si O O Si Si Si O Si Si O O O O O O Hf O Hf Hf O O O O Hf Hf O Hf O O O O O O Hf Hf O O Hf Hf O O Hf O O Hf Hf O O O O Hf Hf O O Hf O O Hf O O O O O Hf O O Hf O Hf O Hf O O O O Hf O O O Hf O O O O Hf O O Nd O O Nd Nd Nd Dy O O O Dy O O Nd O Nd O O", "tags": "01110100000101101000111101010101000000001111011110100011100101011101100111221122212122111222121122112212222111121121112212121211122222121122112111111111111111111111", "positions_angstrom": [[0.079, 10.281, 7.452], [7.572, 8.049, 13.4], [4.619, 6.23, 10.591], [0.817, 3.567, 9.609], [1.404, 2.57, 7.248], [7.199, 2.795, 8.85], [5.028, 10.358, 6.816], [2.867, 2.865, 5.138], [10.083, 4.404, 7.472], [9.795, 4.608, 5.86], [2.537, 8.238, 8.221], [6.99, 6.782, 14.191], [1.362, 2.436, 5.627], [8.742, 0.57, 12.849], [5.197, 10.404, 11.152], [9.0, 10.304, 5.293], [6.03, 6.866, 10.052], [5.268, 10.115, 8.396], [1.043, 3.939, 8.048], [8.203, 4.44, 5.509], [7.146, 9.26, 9.796], [4.079, 5.211, 9.415], [9.734, 3.005, 11.564], [9.563, 9.235, 9.371], [4.459, 1.349, 6.513], [0.634, 9.966, 12.802], [0.972, 0.906, 5.236], [2.137, 9.608, 10.644], [0.024, 10.211, 5.815], [1.273, 5.462, 12.658], [4.045, 9.175, 6.284], [1.803, 0.142, 11.894], [6.815, 3.069, 7.292], [0.403, 8.743, 5.294], [2.076, 5.134, 7.653], [9.358, 0.05, 8.504], [3.682, 5.298, 7.875], [0.218, 3.483, 5.1], [10.279, 6.094, 5.411], [7.656, 1.917, 5.174], [2.307, 8.207, 9.873], [9.887, 0.139, 15.166], [4.682, 5.362, 11.902], [1.35, 1.508, 11.091], [0.621, 7.326, 6.034], [3.502, 7.42, 10.59], [2.987, 0.686, 12.817], [5.993, 10.446, 9.817], [9.101, 8.539, 13.833], [2.228, 7.192, 5.823], [9.716, 10.074, 13.629], [4.264, 2.882, 5.984], [7.805, 0.562, 6.038], [8.265, 0.832, 7.583], [2.451, 3.129, 15.861], [6.617, 1.483, 9.543], [7.842, 3.893, 9.702], [6.435, 10.212, 6.034], [4.238, 3.925, 7.242], [1.712, 5.417, 14.2], [4.31, 6.599, 7.122], [8.687, 6.967, 9.516], [3.308, 7.849, 6.832], [0.093, 2.279, 10.452], [10.072, 7.737, 9.058], [9.722, 1.307, 9.481], [7.058, 3.302, 5.722], [7.367, 7.727, 10.286], [0.829, 7.402, 10.052], [5.545, 3.432, 5.105], [0.199, 7.421, 7.618], [1.652, 1.765, 16.187], [9.872, 7.171, 20.244], [6.571, 4.614, 15.925], [4.217, 3.748, 22.374], [0.335, 3.751, 23.849], [2.932, 4.264, 18.794], [8.576, 7.218, 18.22], [5.632, 5.503, 21.891], [3.102, 5.498, 22.086], [2.776, 0.247, 23.897], [4.565, 5.309, 18.058], [6.88, 1.997, 23.475], [1.254, 6.718, 17.115], [8.354, 5.499, 22.087], [6.881, 8.997, 23.475], [4.478, 3.834, 20.24], [1.792, 5.997, 18.956], [8.634, 4.866, 13.219], [8.026, 7.247, 23.898], [5.586, 3.751, 23.846], [5.629, 2.001, 21.889], [1.15, 1.719, 19.814], [1.632, 8.996, 23.476], [6.627, 9.301, 13.697], [6.688, 3.1, 18.702], [1.631, 5.497, 23.477], [4.218, 7.249, 22.376], [3.233, 5.88, 14.525], [7.698, 7.438, 16.541], [1.631, 1.998, 23.475], [0.335, 0.251, 23.848], [2.864, 7.732, 16.803], [9.468, 3.748, 22.375], [9.467, 7.25, 22.375], [0.334, 7.253, 23.851], [0.38, 2.002, 21.891], [6.622, 1.565, 15.119], [9.663, 0.488, 20.252], [5.638, 5.598, 19.739], [5.968, 2.782, 16.485], [3.104, 8.997, 22.087], [9.87, 5.628, 17.845], [8.36, 1.988, 19.215], [8.026, 0.247, 23.897], [9.264, 3.683, 20.241], [6.099, 9.252, 19.803], [1.509, 10.253, 19.32], [2.776, 7.245, 23.899], [3.103, 2.0, 22.086], [4.677, 9.909, 15.461], [8.353, 8.999, 22.086], [10.032, 1.755, 16.32], [2.777, 3.747, 23.9], [5.509, 8.998, 17.977], [9.467, 0.249, 22.373], [2.992, 2.156, 18.912], [5.148, 1.872, 19.566], [4.907, 7.355, 20.229], [4.216, 0.249, 22.374], [5.584, 0.252, 23.847], [0.382, 5.503, 21.892], [8.353, 1.999, 22.085], [5.584, 7.252, 23.85], [10.382, 9.158, 19.701], [0.381, 9.002, 21.891], [7.422, 6.045, 19.267], [10.411, 2.17, 18.364], [6.882, 5.497, 23.476], [5.632, 9.001, 21.892], [5.171, 1.266, 17.646], [4.461, 0.072, 20.224], [8.027, 3.747, 23.899], [0.024, 5.226, 19.771], [5.462, 2.436, 12.79], [2.099, 4.305, 16.957], [5.022, 6.509, 15.803], [7.841, 7.612, 11.818], [1.876, 3.73, 14.436], [7.864, 2.622, 13.186], [3.393, 10.076, 17.255], [3.624, 3.477, 12.551], [5.065, 0.294, 13.345], [0.605, 6.05, 15.252], [1.45, 3.782, 20.108], [8.169, 8.948, 19.18], [8.543, 5.457, 15.281], [9.221, 3.219, 15.391], [4.069, 2.998, 15.737], [9.776, 5.333, 11.479], [8.296, 1.234, 17.359], [6.911, 9.91, 16.216], [0.05, 8.22, 17.864], [6.899, 0.706, 19.835]]}, "structure_after_r2SCAN": {"cell_angstrom": [10.5, 10.5, 29.0], "elements": "O Si Si O O Si Si O O Si O O Si O O O O O Si O O O O O O O O O Si O O Si O O O Si Si O O O Si O O O Si O O Si O O Si Si Si O Si O O O O Si O O Si Si Si O Si Si O O O O O O Hf O Hf Hf O O O O Hf Hf O Hf O O O O O O Hf Hf O O Hf Hf O O Hf O O Hf Hf O O O O Hf Hf O O Hf O O Hf O O O O O Hf O O Hf O Hf O Hf O O O O Hf O O O Hf O O O O Hf O O Nd O O Nd Nd Nd Dy O O O Dy O O Nd O Nd O O", "tags": "01110100000101101000111101010101000000001111011110100011100101011101100111221122212122111222121122112212222111121121112212121211122222121122112111111111111111111111", "positions_angstrom": [[0.079, 10.281, 7.452], [7.596, 8.045, 13.253], [4.754, 6.272, 10.47], [0.81, 3.572, 9.601], [1.404, 2.57, 7.248], [7.252, 2.794, 8.836], [5.028, 10.358, 6.816], [2.867, 2.865, 5.138], [10.083, 4.404, 7.472], [9.795, 4.608, 5.86], [2.537, 8.238, 8.221], [6.95, 6.78, 14.006], [1.362, 2.436, 5.627], [8.852, 0.443, 12.501], [5.418, 10.209, 11.132], [9.0, 10.304, 5.293], [6.065, 6.945, 9.743], [5.268, 10.115, 8.396], [1.043, 3.939, 8.048], [8.203, 4.44, 5.509], [7.307, 9.312, 9.523], [4.112, 5.199, 9.404], [9.821, 2.971, 11.551], [9.734, 9.282, 9.426], [4.459, 1.349, 6.513], [0.777, 9.929, 12.774], [0.972, 0.906, 5.236], [2.249, 9.578, 10.612], [0.024, 10.211, 5.815], [1.299, 5.445, 12.395], [4.045, 9.175, 6.284], [1.901, 0.136, 11.827], [6.815, 3.069, 7.292], [0.403, 8.743, 5.294], [2.076, 5.134, 7.653], [9.358, 0.05, 8.504], [3.682, 5.298, 7.875], [0.218, 3.483, 5.1], [10.279, 6.094, 5.411], [7.656, 1.917, 5.174], [2.37, 8.173, 9.871], [9.742, 0.01, 14.942], [5.002, 5.469, 11.796], [1.368, 1.409, 10.953], [0.621, 7.326, 6.034], [3.59, 7.404, 10.559], [3.11, 0.732, 12.676], [6.092, 10.431, 9.751], [9.203, 8.391, 13.527], [2.228, 7.192, 5.823], [9.752, 9.967, 13.382], [4.264, 2.882, 5.984], [7.805, 0.562, 6.038], [8.265, 0.832, 7.583], [2.45, 2.934, 15.486], [6.623, 1.503, 9.528], [7.944, 3.886, 9.661], [6.435, 10.212, 6.034], [4.238, 3.925, 7.242], [1.754, 5.302, 13.914], [4.31, 6.599, 7.122], [8.764, 6.994, 9.477], [3.308, 7.849, 6.832], [0.13, 2.237, 10.412], [10.16, 7.773, 9.077], [9.685, 1.359, 9.427], [7.058, 3.302, 5.722], [7.396, 7.777, 10.099], [0.9, 7.363, 10.053], [5.545, 3.432, 5.105], [0.199, 7.421, 7.618], [1.648, 1.578, 15.833], [9.925, 7.02, 19.93], [6.507, 4.538, 15.598], [4.276, 3.585, 22.06], [0.394, 3.588, 23.535], [2.977, 4.107, 18.462], [8.612, 7.089, 17.93], [5.692, 5.34, 21.578], [3.162, 5.335, 21.772], [2.836, 0.084, 23.583], [4.617, 5.164, 17.728], [6.94, 1.834, 23.161], [1.298, 6.643, 16.822], [8.414, 5.335, 21.773], [6.941, 8.833, 23.161], [4.51, 3.68, 19.928], [1.841, 5.836, 18.618], [8.588, 4.83, 13.003], [8.086, 7.083, 23.585], [5.645, 3.588, 23.533], [5.689, 1.838, 21.575], [1.192, 1.581, 19.495], [1.691, 8.832, 23.162], [6.81, 9.359, 13.704], [6.717, 2.982, 18.428], [1.691, 5.334, 23.163], [4.278, 7.085, 22.062], [3.334, 5.652, 14.232], [7.646, 7.377, 16.318], [1.691, 1.834, 23.161], [0.395, 0.088, 23.534], [2.93, 7.63, 16.522], [9.528, 3.585, 22.061], [9.527, 7.086, 22.061], [0.394, 7.089, 23.537], [0.44, 1.839, 21.577], [6.681, 1.483, 14.908], [9.716, 0.342, 19.942], [5.697, 5.419, 19.421], [5.937, 2.704, 16.184], [3.163, 8.834, 21.773], [9.913, 5.512, 17.526], [8.391, 1.848, 18.936], [8.086, 0.084, 23.584], [9.322, 3.529, 19.936], [6.153, 9.092, 19.512], [1.543, 10.108, 18.978], [2.836, 7.082, 23.585], [3.162, 1.836, 21.772], [4.712, 9.764, 15.232], [8.413, 8.835, 21.773], [10.035, 1.634, 16.043], [2.837, 3.584, 23.586], [5.509, 8.852, 17.709], [9.526, 0.086, 22.06], [3.04, 1.983, 18.6], [5.184, 1.726, 19.264], [4.969, 7.178, 19.917], [4.276, 0.086, 22.06], [5.644, 0.089, 23.534], [0.442, 5.339, 21.578], [8.413, 1.836, 21.771], [5.644, 7.088, 23.536], [10.43, 9.019, 19.393], [0.441, 8.838, 21.577], [7.476, 5.896, 18.97], [10.454, 2.049, 18.057], [6.941, 5.334, 23.162], [5.691, 8.838, 21.578], [5.207, 1.15, 17.334], [4.506, -0.09, 19.909], [8.087, 3.584, 23.585], [0.075, 5.076, 19.444], [5.73, 2.402, 12.6], [2.176, 4.06, 16.642], [5.057, 6.541, 15.578], [7.653, 7.696, 11.659], [1.86, 3.608, 14.105], [8.018, 2.512, 13.036], [3.477, 9.934, 17.047], [4.002, 3.675, 12.671], [5.172, 0.313, 13.239], [0.705, 5.958, 14.993], [1.496, 3.627, 19.781], [8.2, 8.808, 18.896], [8.49, 5.379, 15.02], [9.209, 3.115, 15.146], [4.073, 2.794, 15.248], [9.805, 5.232, 11.28], [8.34, 1.077, 17.111], [6.935, 9.858, 16.038], [0.075, 8.104, 17.555], [6.932, 0.555, 19.528]]}, "notes_on_the_results": {"known_limit": "Where our DFT code holds a lanthanide's 4f shell in the core, it uses pslibrary's PAW files with an added f projector. That projector was set by agreement with VASP, so a repeat in VASP isn't wholly independent. "}, "run_times": ["melt and quench of 2 cells with the learned potential PET-MAD, 64 runs (164 atoms): 2,217 to 6,336 s each on 4 vCPUs (AMD EPYC, Intel Xeon).", "r²SCAN relaxation in our DFT code, 128 runs (164 atoms): 153 to 1,060 s each on 16 vCPUs (AMD EPYC, Intel Xeon).", "HSE06 single point in our DFT code, 4 runs (164 atoms): 430 to 1,171 s each on 16 vCPUs (AMD EPYC, Intel Xeon)."]}